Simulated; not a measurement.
{"formula": "CoBr2", "space_group": "P-3m1", "property": "relaxed structure and ground state", "method": {"name": "rev-vdW-DF2", "program": "VASP 6.6.1", "in_general": "The crystal is relaxed with density functional theory in VASP, a plane-wave PAW code, using rev-vdW-DF2, a nonlocal van der Waals functional, with spin. DFT starts from a learned potential's guess (PET-MAD or PET-OMat) where that lies near the starting structure, and from the starting structure too where the guess goes far. A few collinear magnetic orders are tried wherever a moment survives, and the relaxation keeps the starting symmetry unless such an order lowers it. All this is at 0 K, for perfectly ordered crystals, without zero-point energy, spin–orbit coupling or a Hubbard U. VASP gives the energies, forces and stresses, and our own optimiser moves the atoms and the cell, with the stress corrected for the finite cutoff.", "caveats": ["This functional's exchange is a GGA's, which makes a magnetic insulator's gap far too narrow, or closes it. In our test rev-vdW-DF2 gave NiCl₂ 1.0 eV, where HSE06 gave 4.2."]}, "notes": ["This functional's exchange is a GGA's, which makes a magnetic insulator's gap far too narrow, or closes it. In our test rev-vdW-DF2 gave NiCl₂ 1.0 eV, where HSE06 gave 4.2."], "values": {"volume_Å3_per_atom": 23.62, "density_g_per_cm3": 5.13, "formation_energy_eV_per_atom": -0.286, "band_gap_eV": 0.18, "least_direct_gap_eV": 0.18, "magnetic_order": "antiferromagnetic", "net_spin_moment_μB_per_formula_unit": 0.0, "largest_atomic_spin_moment_μB": 2.43}, "structure": {"cell": {"a": 3.692, "c": 6.002}, "sites": [["Co", "1a", 0, 0, 0], ["Br", "2d", "1/3", "2/3", 0.2392]], "relaxed_in": "rev-vdW-DF2", "starting_structure": "a calculated one from the Materials Project", "before_relaxation": {"space_group": "P-3m1", "cell": {"a": 3.743, "c": 6.413}, "sites": [["Co", "1a", 0, 0, 0], ["Br", "2d", "1/3", "2/3", 0.222]]}}, "measured": ["Measured at an unlisted temperature: a = 3.728 Å and c = 6.169 Å (Wilkinson et al., Physical Review, 1959; COD 9016149). The relaxed volume is 4.6% smaller. Only the cell is compared, since that entry's coordinates are uncertain."], "notes_on_the_results": {"notes": ["Relaxed CoBr₂: space group P-3m1, 3 atoms in the primitive cell, 23.62 Å³ per atom, 5.13 g/cm³", "Neighbours: Co has 6 Br at 2.57 Å [CoBr₆ octahedron]. Br has 3 Co at 2.57 Å. The shortest Co–Co distance is 3.69 Å.", "The strongest bonds, judged by their lengths, form layers, and the shortest contact between those is Br–Br at 3.79 Å.", "Formation energy: −0.286 eV per atom, from ferromagnetic hcp Co (space group P6_3/mmc) and solid Br₂ (space group Cmce).", "Magnetism: antiferromagnetic, with no net moment. Spins are parallel out to 3.69 Å, and opposed in all of the Co–Co pairs at 6.00 Å and in none at 6.40 Å. The spins form alternating (001) layers, 6.0 Å apart. The moments within atomic spheres, whose radii are about 0.4 of each atom's shortest bond and so grow with it, are Co ±2.43, Br ±0.18 μB.", "This is the lowest state found from seven collinear starts. On the structure relaxed from parallel spins, rougher runs with fewer k-points give the states these energies in meV per Co, by the share of Co–Co pairs that are opposed: this order (none at 3.70 Å, all at 6.07 Å and none at 6.40 Å), −11.8; 2/3 at 3.70 Å, all at 6.07 Å and 1/3 at 6.40 Å, −1.2; 2/3 at 3.70 Å, none at 6.07 Å and 1/3 at 6.40 Å, −0.1; parallel, 0. With each relaxed and with the full k-points, this state lies 12.7 meV per Co below parallel spins. The list leaves out further states, from +5.9 up.", "Band gap (rev-vdW-DF2): 0.18 eV, direct. That is in the zone of the magnetic cell, which is twice as large as the crystal's primitive cell and folds its bands."]}, "run_times": {"this_calculation": ["VASP, rev-vdW-DF2 single point, 10 runs: from 14 s (3 atoms, 75 k-points, spin-polarised, light settings) to 3.5 min (12 atoms, 48 k-points, spin-polarised, light settings) on 16 vCPUs, summing to 12 min.", "The learned potential PET-OMat, finite-difference Hessian to precondition DFT's relaxation, 6 runs: from 8 s (3 atoms) to 11 s (6 atoms) on 4 vCPUs (AMD EPYC), summing to 56 s.", "VASP, rev-vdW-DF2 relaxation, 7 runs (spin-polarised): from 90 s (3 atoms, 196 k-points, 3 steps) to 23 min (12 atoms, 96 k-points, 5 steps) on 16 vCPUs (AMD EPYC), summing to 54 min.", "VASP, rev-vdW-DF2 single point with band energies (6 atoms, 192 k-points, bands at 152 k-points, spin-polarised): 2.3 min on 16 vCPUs (Intel Xeon).", "Together these used 18 vCPU-hours."]}}